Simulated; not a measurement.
{"reaction": "Al(iPr-amd)3 + H2O → Al(OH)(iPr-amd)2 + HiPr-amd", "what": "Exchange of iPr-amd in tris(N,N'-diisopropylacetamidinato)aluminium with H2O, in the gas", "ligands": {"iPr-amd": "N,N'-diisopropylacetamidinato", "OH": "hydroxo"}, "about": "Each species is calculated as one uncharged molecule in vacuum, in its lowest form found, whatever its form in a real solid, liquid or vapour. Molecules are chosen to fill series, and some have never been made.", "series": ["Exchange of iPr-amd in M(iPr-amd)3 with H2O, in the gas", "Exchange of X in AlX3 with H2O, in the gas"], "method": {"program": "The DFT code, in Gaussian basis sets, with all electrons and scalar relativity (X2C).", "structures": "Shapes, conformers and spins were searched with the learned potential OrbMol-v2. The lowest few of each spin were then relaxed in PBE0-D3(BJ), which also gave the harmonic vibrations. That used x2c-TZVPPall on C and H, and the energies' basis on other atoms.", "energies": "Single points on those structures, each with a search for lower electronic states, in x2c-TZVPPall (quadruple zeta from K on) with added diffuse functions, and with no counterpoise correction. Open shells are unrestricted, and so is a singlet where that lowers it. Each species has the spin that is lowest in ωB97M-V, which is the main method. ωB97M(2) is a double hybrid.", "thermal_terms": "An ideal gas at 1 bar, of rigid rotors with PBE0-D3(BJ)'s unscaled harmonic vibrations. The entropy of modes under about 100 cm⁻¹ is damped by Grimme's formula. Only one conformer counts, so entropies and free energies of floppy molecules are rough. All the methods share these terms, and the spin–orbit shift.", "charges_and_bond_orders": "Intrinsic charges and spin populations come from the DFT code's own form of intrinsic atomic orbitals, and bond orders are Wiberg–Mayer indices in similar orbitals.", "spin_orbit_coupling": "Only degenerate radicals' first-order lowering is counted, from their PBE0 orbitals, or for a free atom from the DFT code's built-in PBE atom."}, "check_against_measurements": "This reaction counts as unchecked, as the check had too few cases like it. On 30 measured exchange enthalpies (nearly all the mean, per ligand, of replacing all of a centre's halides, methyls or hydrides with HF or water), ωB97M-V is off by a mean of 5 kJ/mol (11%), and passes the marks that were set beforehand.", "check_of_the_search": "Of 139 random reactions that were searched again, with 2.5 times the effort and other random starts, 0 of 263 species and 2 of 32 saddles came out over 4 kJ/mol lower. The largest fall in a barrier was 41 kJ/mol (13%). The reaction enthalpies moved by a mean of 0.1 kJ/mol (0.04%). That leaves out 1 whose repeat hadn't ended.", "products_less_reactants": {"enthalpy_at_298_K_kJ_per_mol": {"ωB97M-V": 4.4, "PBE0-D3(BJ)": -3.5, "r²SCAN-D4": -10.2, "ωB97M(2)": -2.3}, "agreement": "The 4 values disagree on its sign. They span 15 kJ/mol, or 328% of ωB97M-V's.", "its_parts_kJ_per_mol": {"ωB97M-V electronic energy": 4.5, "spin–orbit shift": 0.0, "PBE0-D3(BJ) zero-point energy": 2.0, "heating to 298 K": -2.1}, "PBE0-D3(BJ)_entropy_at_298_K_J_per_mol_K": 96, "ωB97M-V_Gibbs_energy_at_1_bar_kJ_per_mol": {"298 K": -24, "500 K": -43, "700 K": -61}, "D3(BJ)_dispersion's_part_of_PBE0's_value_kJ_per_mol": 63.2}, "barrier": {"path": "One step, in the reactant's spin, in which one molecule of the co-reactant binds to the centre, and passes a hydrogen to the leaving ligand's donor atom. No other mechanism was searched, and one may be faster. Any complex of the two reactants isn't calculated here. Where a Lewis acid meets a base such as NH3 or H2O, the barrier from their complex can be higher by 100 kJ/mol or more.", "search": "It's the lowest found in 48 tries with the learned potential OrbMol-v2, refined in PBE0-D3(BJ). Only the potential's own saddle, which lies close by, was followed downhill to both sides.", "check_against_measurements": "This kind of step is unchecked, as the check had no such case. A check on 9 measured activation energies (of β-hydride elimination from alkyls of B, Al and Ga, and of the decay of SiH4, Si2H6 and GeH4) missed its marks, as only 5 gave a saddle in PBE0. With ωB97M-V added for such saddles, 9 of the same cases give one, and ωB97M-V is off by a mean of 10 kJ/mol (6.3%), and most on Si2H6, whose saddle lies under its products. Its changes between like molecules are 83% off, and too few are clear for a verdict.", "from_the_separate_reactants_to_the_saddle_without_tunnelling": {"enthalpy_at_298_K_kJ_per_mol": {"ωB97M-V": 48.9, "PBE0-D3(BJ)": 46.2, "r²SCAN-D4": 42.5, "ωB97M(2)": 49.4}, "agreement": "The 4 values agree on its sign. They span 7 kJ/mol, or 14% of ωB97M-V's.", "its_parts_kJ_per_mol": {"ωB97M-V electronic energy": 44.6, "spin–orbit shift": 0.0, "PBE0-D3(BJ) zero-point energy": 9.6, "heating to 298 K": -5.3}, "PBE0-D3(BJ)_entropy_at_298_K_J_per_mol_K": -153, "ωB97M-V_Gibbs_energy_at_1_bar_kJ_per_mol": {"298 K": 95, "500 K": 126, "700 K": 158}, "D3(BJ)_dispersion's_part_of_PBE0's_value_kJ_per_mol": -8.8}, "saddle_in_PBE0-D3(BJ)": {"imaginary_wavenumber_cm⁻¹": 125, "breaking": [{"bond": "O–H", "length_Å": 0.999, "order": 0.68}, {"bond": "Al–N", "length_Å": 2.987, "order": 0.05}], "forming": [{"bond": "N–H", "length_Å": 1.668, "order": 0.17}, {"bond": "Al–O", "length_Å": 2.876, "order": 0.07}], "moving_hydrogen's_intrinsic_charge_e": 0.35, "centre's_intrinsic_charge_e": 1.1, "atoms_Å": "Al 0.000 0.000 0.000; C -4.854 -1.663 1.256; C -4.360 -0.491 0.413; C -4.747 -0.717 -1.042; N -2.921 -0.335 0.528; C -2.365 0.187 1.581; C -3.192 0.740 2.720; N -1.018 0.263 1.649; C -0.413 0.755 2.887; C 0.074 2.192 2.741; C 0.696 -0.146 3.417; H -4.354 -2.579 0.934; H -4.637 -1.519 2.315; H -5.932 -1.802 1.143; H -4.884 0.419 0.741; H -5.833 -0.784 -1.135; H -4.402 0.097 -1.679; H -4.308 -1.641 -1.419; H -3.138 0.092 3.597; H -4.238 0.822 2.440; H -2.846 1.729 3.020; H -1.171 0.753 3.669; H -0.758 2.869 2.536; H 0.575 2.535 3.649; H 0.778 2.270 1.912; H 0.996 0.195 4.411; H 0.354 -1.177 3.500; H 1.574 -0.119 2.777; C 2.702 2.311 -0.570; C 3.075 1.081 0.236; C 3.686 1.481 1.575; N 1.924 0.217 0.382; C 2.031 -1.101 0.550; C 3.306 -1.816 0.859; N 0.867 -1.699 0.431; C 0.645 -3.095 0.749; C 0.701 -3.968 -0.498; C -0.685 -3.273 1.464; H 1.922 2.880 -0.064; H 2.326 2.031 -1.553; H 3.570 2.961 -0.700; H 3.852 0.552 -0.333; H 2.976 2.063 2.165; H 4.581 2.089 1.422; H 3.967 0.606 2.163; H 4.173 -1.248 0.528; H 3.391 -1.957 1.940; H 3.325 -2.798 0.392; H 1.436 -3.423 1.436; H -0.085 -3.659 -1.187; H 0.547 -5.017 -0.236; H 1.666 -3.884 -1.003; H -1.504 -2.988 0.806; H -0.816 -4.318 1.752; H -0.738 -2.657 2.360; C -2.879 2.768 -1.236; C -1.540 2.711 -0.510; C -0.807 4.048 -0.553; N -0.717 1.581 -0.881; C -0.279 1.252 -2.087; C -0.329 2.118 -3.306; N 0.270 0.052 -2.069; C 1.002 -0.485 -3.200; C 2.328 -1.082 -2.758; C 0.179 -1.522 -3.955; H -3.373 1.801 -1.163; H -3.523 3.519 -0.774; H -2.782 3.029 -2.292; H -1.778 2.523 0.539; H -1.454 4.843 -0.177; H 0.086 4.018 0.070; H -0.501 4.321 -1.565; H -0.690 1.555 -4.166; H -0.962 2.986 -3.162; H 0.678 2.471 -3.543; H 1.231 0.328 -3.899; H 2.953 -0.335 -2.268; H 2.156 -1.901 -2.059; H 2.872 -1.476 -3.619; H -0.041 -2.378 -3.315; H -0.771 -1.102 -4.294; H 0.721 -1.882 -4.832; O -1.747 -1.881 -1.296; H -2.223 -1.292 -0.646; H -1.402 -1.288 -1.967"}}, "rates": {"method": "Transition-state theory for this one path, with no tunnelling or recrossing, for a free precursor molecule in 100 Pa of the co-reactant. It's capped where the step or its reverse would outrun the collisions of hard spheres 5 Å across. Where the two bind by over about 90 kJ/mol, most of the precursor can be held as their complex, and reacts more slowly than this. It's the forward rate alone, in the high-pressure limit, so a small molecule at a reactor's pressure can be far slower, and a surface far faster. The rates aren't checked against measurements, and an error of 10 kJ/mol changes one 8-fold at 300 °C. The methods share their entropies, whose error can be tenfold too, and isn't in the spread.", "200 °C": {"log10_of_the_rate_per_s": {"ωB97M-V": -3.5, "PBE0-D3(BJ)": -3.2, "r²SCAN-D4": -2.8, "ωB97M(2)": -3.5}, "spread_across_methods_in_powers_of_ten": 0.8, "in_ωB97M-V": {"set_by": "the saddle", "ΔH_kJ_per_mol": 48, "log10_of_the_prefactor_of_exp(−ΔH/RT)_per_s": 1.9}}, "300 °C": {"log10_of_the_rate_per_s": {"ωB97M-V": -2.5, "PBE0-D3(BJ)": -2.2, "r²SCAN-D4": -1.9, "ωB97M(2)": -2.5}, "spread_across_methods_in_powers_of_ten": 0.6, "in_ωB97M-V": {"set_by": "the saddle", "ΔH_kJ_per_mol": 49, "log10_of_the_prefactor_of_exp(−ΔH/RT)_per_s": 1.9}}, "400 °C": {"log10_of_the_rate_per_s": {"ωB97M-V": -1.8, "PBE0-D3(BJ)": -1.6, "r²SCAN-D4": -1.3, "ωB97M(2)": -1.8}, "spread_across_methods_in_powers_of_ten": 0.5, "in_ωB97M-V": {"set_by": "the saddle", "ΔH_kJ_per_mol": 49, "log10_of_the_prefactor_of_exp(−ΔH/RT)_per_s": 2.0}}}, "species": [{"species": "Al(iPr-amd)3", "name": "tris(N,N'-diisopropylacetamidinato)aluminium", "formula": "C24H51AlN6", "spin": "singlet", "starts_relaxed": {"by the learned potential": 56, "by DFT, until clearly higher": 2}, "in_PBE0-D3(BJ)": {"bonds_to_the_centre": [{"ligand": "iPr-amd", "count": 2, "binds": "by 2 of its 2 possible donor atoms", "distances_Å": {"Al–N": [1.994, 2.032]}, "sum_of_those_bonds'_orders": 0.87, "ligand's_intrinsic_charge_e": -0.35}, {"ligand": "iPr-amd", "count": 1, "binds": "by 2 of its 2 possible donor atoms", "distances_Å": {"Al–N": [2.018, 2.028]}, "sum_of_those_bonds'_orders": 0.88, "ligand's_intrinsic_charge_e": -0.34}], "angles_degrees": {"N–Al–N": [66, 93, 96, 98, 100, 106, 157, 163, 164]}, "centre's_charge_e": {"intrinsic": 1.04, "Bader": 2.52}, "dipole_moment_D": 0.19, "highest_filled_level_eV": -5.24, "orbital_gap_eV": 5.01, "zero_point_energy_kJ_per_mol": 1937.5, "entropy_at_298_K_J_per_mol_K": 930, "strongest_harmonic_infrared_bands_[cm⁻¹,km/mol]": [[1558, 207], [1589, 545], [1607, 1015], [3057, 213], [3131, 304]], "atoms_Å": "Al 0.000 0.000 0.000; C -3.653 -2.238 0.443; C -3.221 -0.819 0.087; C -3.308 -0.603 -1.412; N -1.888 -0.506 0.553; C -1.649 -0.081 1.784; C -2.652 -0.076 2.897; N -0.413 0.359 1.917; C 0.164 0.780 3.170; C 0.650 2.220 3.074; C 1.301 -0.140 3.595; H -3.006 -2.968 -0.045; H -3.601 -2.415 1.519; H -4.680 -2.422 0.117; H -3.942 -0.129 0.550; H -4.317 -0.810 -1.772; H -3.047 0.424 -1.672; H -2.612 -1.263 -1.929; H -2.368 -0.808 3.656; H -3.649 -0.324 2.545; H -2.687 0.902 3.379; H -0.599 0.740 3.956; H -0.181 2.908 2.913; H 1.172 2.521 3.985; H 1.336 2.321 2.232; H 1.744 0.202 4.533; H 0.943 -1.159 3.737; H 2.077 -0.154 2.830; C 2.826 2.120 -0.945; C 3.210 0.877 -0.166; C 3.983 1.260 1.092; N 2.031 0.089 0.120; C 2.084 -1.223 0.289; C 3.346 -2.018 0.425; N 0.880 -1.763 0.310; C 0.626 -3.154 0.595; C -0.094 -3.813 -0.573; C -0.175 -3.321 1.880; H 2.143 2.737 -0.363; H 2.322 1.854 -1.875; H 3.712 2.712 -1.184; H 3.890 0.298 -0.807; H 3.374 1.895 1.738; H 4.892 1.810 0.835; H 4.270 0.380 1.670; H 4.226 -1.422 0.198; H 3.444 -2.390 1.447; H 3.332 -2.882 -0.241; H 1.578 -3.678 0.735; H -1.009 -3.265 -0.800; H -0.359 -4.846 -0.339; H 0.527 -3.814 -1.470; H -1.124 -2.792 1.799; H -0.380 -4.377 2.072; H 0.371 -2.917 2.732; C -0.241 4.126 -0.207; C -1.239 3.026 -0.545; C -2.283 2.887 0.554; N -0.585 1.764 -0.812; C -0.394 1.294 -2.033; C -0.571 2.080 -3.296; N 0.010 0.036 -2.017; C 0.471 -0.634 -3.214; C 1.816 -1.309 -2.993; C -0.555 -1.634 -3.732; H 0.461 4.281 -1.027; H -0.755 5.070 -0.012; H 0.331 3.860 0.683; H -1.784 3.347 -1.440; H -2.790 3.841 0.714; H -3.029 2.138 0.287; H -1.817 2.582 1.489; H -1.188 1.534 -4.010; H -1.019 3.053 -3.118; H 0.402 2.246 -3.764; H 0.621 0.110 -4.005; H 2.567 -0.587 -2.669; H 1.735 -2.079 -2.226; H 2.162 -1.778 -3.917; H -0.755 -2.398 -2.981; H -1.498 -1.139 -3.971; H -0.191 -2.130 -4.635"}}, {"species": "H2O", "name": "water", "formula": "H2O", "smiles": "O", "spin": "singlet"}, {"species": "Al(OH)(iPr-amd)2", "name": "bis(N,N'-diisopropylacetamidinato)(hydroxo)aluminium", "formula": "C16H35AlN4O", "spin": "singlet", "starts_relaxed": {"by the learned potential": 60, "by DFT, until clearly higher": 2}, "in_PBE0-D3(BJ)": {"bonds_to_the_centre": [{"ligand": "OH", "count": 1, "distances_Å": {"Al–O": 1.74}, "bond_order": 0.72, "relaxed_force_constant_N_per_m": 327, "ligand's_intrinsic_charge_e": -0.54}, {"ligand": "iPr-amd", "count": 1, "binds": "by 2 of its 2 possible donor atoms", "distances_Å": {"Al–N": [1.935, 2.045]}, "sum_of_those_bonds'_orders": 0.9, "ligand's_intrinsic_charge_e": -0.34}, {"ligand": "iPr-amd", "count": 1, "binds": "by 2 of its 2 possible donor atoms", "distances_Å": {"Al–N": [1.942, 1.994]}, "sum_of_those_bonds'_orders": 0.91, "ligand's_intrinsic_charge_e": -0.32}], "angles_degrees": {"N–Al–N": [67, 103, 105, 111, 165], "N–Al–O": [95, 100, 124, 125]}, "centre's_charge_e": {"intrinsic": 1.2, "Bader": 2.52}, "dipole_moment_D": 3.25, "highest_filled_level_eV": -5.68, "orbital_gap_eV": 5.37, "zero_point_energy_kJ_per_mol": 1326.7, "entropy_at_298_K_J_per_mol_K": 749, "strongest_harmonic_infrared_bands_[cm⁻¹,km/mol]": [[726, 223], [1556, 335], [1587, 203], [1605, 853], [3129, 191]], "atoms_Å": "Al 0.000 0.000 0.000; O -0.142 1.732 0.096; H 0.262 2.240 -0.602; C 0.463 1.447 -3.349; C 1.382 0.278 -3.036; C 1.189 -0.845 -4.050; N 1.159 -0.162 -1.677; C 2.066 -0.786 -0.954; C 3.396 -1.256 -1.452; N 1.654 -0.959 0.297; C 2.408 -1.681 1.294; C 1.486 -2.597 2.085; C 3.162 -0.722 2.208; H -0.580 1.176 -3.174; H 0.695 2.310 -2.724; H 0.568 1.751 -4.392; H 2.413 0.643 -3.140; H 1.837 -1.694 -3.829; H 0.158 -1.202 -4.038; H 1.417 -0.496 -5.060; H 3.381 -2.342 -1.572; H 4.184 -1.014 -0.740; H 3.641 -0.815 -2.414; H 3.147 -2.317 0.792; H 2.045 -3.148 2.843; H 1.000 -3.314 1.421; H 0.705 -2.016 2.575; H 2.463 -0.053 2.712; H 3.856 -0.104 1.635; H 3.730 -1.266 2.967; C -2.473 1.404 2.613; C -1.479 0.276 2.866; C -0.234 0.806 3.553; N -1.100 -0.358 1.623; C -1.890 -1.137 0.916; C -3.101 -1.841 1.437; N -1.465 -1.229 -0.341; C -1.975 -2.176 -1.301; C -0.900 -3.191 -1.671; C -2.505 -1.446 -2.526; H -2.738 1.909 3.545; H -2.028 2.126 1.926; H -3.391 1.024 2.159; H -1.944 -0.461 3.536; H -0.495 1.324 4.477; H 0.454 -0.003 3.799; H 0.277 1.510 2.892; H -2.948 -2.922 1.404; H -3.312 -1.556 2.464; H -3.973 -1.613 0.823; H -2.813 -2.725 -0.856; H -0.031 -2.679 -2.084; H -0.576 -3.745 -0.788; H -1.269 -3.905 -2.411; H -1.712 -0.851 -2.981; H -3.313 -0.768 -2.250; H -2.879 -2.149 -3.274"}}, {"species": "HiPr-amd", "name": "N,N'-diisopropylacetamidine", "formula": "C8H18N2", "smiles": "CC(=NC(C)C)NC(C)C", "spin": "singlet"}], "run_times": ["search over shapes, conformers and spins, with the learned potential OrbMol-v2, 4 runs (3 to 82 atoms): 13 to 2,305 s each on 4 vCPUs (AMD EPYC).", "PBE0-D3(BJ) relaxations and vibrations, in the DFT code (82 atoms): 93 s on one H200.", "single points in four functionals, with PBE0's charges and bond orders, in the DFT code, 2 runs (82 to 85 atoms): 59 to 61 s each on one H200.", "PBE0-D3(BJ) relaxations and vibrations, in the DFT code (3 atoms): 7 s on 4 vCPUs (AMD EPYC).", "single points in four functionals, with PBE0's charges and bond orders, in the DFT code (3 atoms): 13 s on 4 vCPUs (AMD EPYC).", "PBE0-D3(BJ) relaxations and vibrations, in the DFT code (57 atoms): 750 s on 32 vCPUs (AMD EPYC).", "single points in four functionals, with PBE0's charges and bond orders, in the DFT code (57 atoms): 627 s on 32 vCPUs (Intel Xeon).", "PBE0-D3(BJ) relaxations and vibrations, in the DFT code (28 atoms): 95 s on 16 vCPUs (AMD EPYC).", "single points in four functionals, with PBE0's charges and bond orders, in the DFT code (28 atoms): 60 s on 16 vCPUs (AMD EPYC).", "search for the saddle point, with the learned potential OrbMol-v2 (85 atoms): 6,563 s on 4 vCPUs (Intel Xeon).", "PBE0-D3(BJ) saddle search and vibrations, in the DFT code (85 atoms): 61 s on one H200."]}